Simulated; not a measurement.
{"material": "amorphous SiO₂/largely crystalline HfO₂ with an oxide layer of 75% Pa and 25% B", "family": "dipole layers between amorphous silica and largely crystalline hafnia", "design": {"dopant": "B", "codopant": "Pa", "share": 75}, "added_cations_1e14_per_cm2": {"B": 1.81, "Pa": 5.44}, "method": "Learned potentials made this structure. NEP89 quenched the two films, and PET-MAD relaxed them, and then, with every mass set to 25 u, melted the middle of the stack at 5000 K, held it at 3200 K for 4.5 ps, cooled it to 1400 K in 9 ps and then to 100 K, and relaxed it. r²SCAN at 500 eV (PAW, Γ point, dipole correction) then relaxed it for up to 12 steps, towards 0.12 eV/Å. Atoms tagged 0 stayed where the potentials put them, and those tagged 2 moved as one body. The undoped stacks' and crystalline oxides' values were calculated beforehand in the DFT code, with the same PAW files. A threshold shift is the vacuum step of a blank, which is the same stack with a layer of HfO₂, less this stack's.", "check_against_measurements": "This method missed its check: for six elements, differences between mean shifts were 0.32 V off, where 0.25 was allowed and predicting no change gives 0.44. That supports a large change's direction, and not its size. The other quantities are unchecked. No measured shift was compared for B. No measured shift was compared for Pa.", "limits": "There is no silicon channel, gate metal or fixed charge, and the layer was put at the interface by hand. The potentials have no explicit long-range electrostatics. PET-MAD's energies favour large dipoles more than r²SCAN's do, so it probably exaggerates differences between layers. The slab's free faces can set its gap. The melt's height is fixed by an assumed volume for each oxide, which the added thickness mostly repeats.", "note": "This is one small glass. Its step scatters from glass to glass by 0.6 to 1.2 V, depending on the layer, so only the mean of many is a prediction. A state's shares are as the DFT code divides it among the atoms, and another division would give other shares.", "zero_of_the_shifts": "The blank only adds HfO₂ to HfO₂, which should shift nothing, yet its vacuum step lies 0.26 ± 0.05 V from that of the stack with no layer, for an unknown cause. So the zero of these shifts is unsure by about that much, and those from the blank were mostly more negative than the measured ones. This layer's mean shift is negative from the blank and positive from the stack with no layer, so the calculation doesn't show which way it moves a threshold.", "threshold_shift_of_all_cells_V": {"mean": -0.244, "standard_error": 0.064, "cells": 126, "mean_from_the_stack_with_no_layer": 0.022}, "r2SCAN": {"vacuum_step_hafnia_less_silica_eV": -0.899, "slab_gap_eV": 2.898, "highest_filled_state_shares": {"O": 0.95, "Si": 0.0, "Hf": 0.05, "Pa": 0.0, "B": 0.0}, "lowest_empty_state_shares": {"O": 0.09, "Si": 0.0, "Hf": 0.0, "Pa": 0.91, "B": 0.0}, "threshold_shift_V": 0.165, "largest_force_left_eV_per_angstrom": 0.36, "dopants": {"B": {"effective_coordination_number": 2.97, "oxygen_bond_angstrom": 1.377, "share_of_its_oxygens_on_Si": 0.17, "share_of_its_oxygens_on_Hf": 0.5}, "Pa": {"effective_coordination_number": 4.71, "oxygen_bond_angstrom": 2.152, "share_of_its_oxygens_on_Si": 0.29, "share_of_its_oxygens_on_Hf": 0.38}}, "Si_O_Si_bridges": 43, "oxygens_on_one_Si": 10, "O_O_bonds": 0}, "structure_from_the_learned_potentials": {"cell_angstrom": [10.5, 10.5, 30.0], "elements": "O O Si O O O O O O O Si O O O Si Si O O Si Si O O Si Si O O Si O Si Si O Si Si Si Si Si O Si Si O Si O Si O O O O O Si O O O O O O Si O O O O O O O Si O O Si O O O O O O Hf Hf Hf O O O Hf O O O O O Hf O O O Hf Hf Hf O O O Hf O O O O O Hf O O O O O O O Hf O O O O Hf O Hf O O Hf Hf O O O Hf O O O O O Hf O Hf Hf Hf Hf O Hf O O O Hf O Hf Pa Pa O O O O Pa O O O O B O Pa B O O Pa O O O O Pa O O O", "tags": "10100010110100101111011010000011100011111111101011110000100000100001011122112221211122111112122221211212212122121111121221112222222111121112222111111111111111111111111111", "positions_angstrom": [[8.418, 8.775, 10.257], [10.096, 2.97, 6.347], [1.1, 9.706, 11.579], [10.276, 7.886, 8.47], [8.275, 9.634, 7.827], [0.673, 5.413, 7.588], [8.268, 4.85, 10.644], [6.567, 9.819, 5.682], [1.151, 6.295, 10.033], [8.129, 10.493, 12.114], [7.968, 6.648, 6.696], [6.238, 6.167, 13.544], [10.433, 0.871, 7.891], [6.603, 4.826, 8.688], [6.373, 7.224, 12.319], [10.237, 1.318, 6.337], [4.632, 3.787, 13.354], [8.626, 2.069, 13.515], [7.883, 1.585, 12.161], [2.184, 5.524, 11.021], [8.426, 7.992, 5.84], [3.861, 2.168, 11.406], [5.133, 2.931, 12.096], [3.906, 7.888, 8.246], [3.452, 6.489, 11.348], [9.047, 0.356, 5.712], [1.273, 0.52, 8.722], [5.052, 3.951, 6.866], [8.095, 9.594, 6.214], [8.754, 8.41, 8.778], [5.796, 3.921, 10.999], [3.789, 8.083, 11.282], [3.173, 2.66, 10.021], [2.573, 0.771, 6.182], [4.541, 2.48, 7.317], [5.128, 10.182, 6.347], [8.165, 6.185, 17.604], [0.244, 4.38, 12.928], [8.701, 9.022, 11.812], [7.793, 7.962, 12.611], [6.71, 5.039, 10.29], [5.155, 8.318, 12.13], [0.064, 2.507, 17.331], [2.708, 4.2, 10.249], [1.557, 5.302, 12.511], [2.347, 10.496, 7.618], [9.582, 2.071, 16.121], [4.578, 6.407, 8.097], [9.23, 3.597, 10.35], [10.418, 3.729, 11.436], [6.34, 6.495, 10.861], [8.412, 2.236, 10.762], [7.896, 7.128, 8.265], [5.435, 1.147, 7.029], [3.135, 2.264, 6.521], [9.962, 4.317, 7.309], [6.29, 1.826, 12.47], [4.354, 2.448, 8.924], [2.32, 7.533, 8.007], [6.473, 6.124, 6.339], [8.878, 5.3, 6.586], [1.109, 0.936, 5.502], [4.041, 8.498, 9.735], [0.96, 6.769, 8.482], [9.624, 3.639, 8.756], [4.681, 8.892, 7.232], [5.628, 5.337, 7.489], [1.884, 1.834, 9.486], [3.78, 10.468, 5.423], [10.296, 8.815, 12.038], [3.175, 5.592, 19.669], [0.983, 10.007, 9.965], [5.755, 5.629, 22.566], [7.01, 2.127, 24.148], [7.577, 4.243, 18.254], [5.613, 2.236, 19.992], [8.478, 5.632, 22.753], [5.756, 2.128, 22.566], [5.718, 0.379, 24.523], [3.273, 7.524, 19.11], [5.716, 7.384, 24.522], [1.663, 0.423, 20.394], [8.705, 7.748, 15.338], [3.744, 7.479, 14.197], [0.463, 3.88, 24.514], [9.594, 7.38, 23.041], [5.667, 6.297, 16.132], [4.245, 1.874, 18.551], [7.397, 5.599, 19.983], [3.178, 0.231, 19.089], [8.398, 0.352, 19.162], [7.012, 9.126, 24.148], [0.16, 6.017, 18.843], [3.23, 2.13, 22.762], [5.759, 9.125, 22.564], [9.593, 3.88, 23.04], [0.464, 0.379, 24.515], [9.722, 7.493, 20.934], [8.48, 9.129, 22.754], [4.707, 3.744, 21.011], [9.747, 8.976, 18.652], [4.342, 7.382, 23.052], [10.182, 1.578, 18.637], [8.16, 7.378, 24.571], [2.905, 3.88, 24.574], [1.463, 8.065, 15.312], [5.717, 3.882, 24.523], [1.858, 3.466, 20.156], [8.158, 3.88, 24.566], [1.755, 9.129, 24.148], [5.714, 4.042, 18.768], [0.463, 7.38, 24.515], [5.571, 9.764, 15.124], [9.652, 0.279, 20.852], [5.286, 5.494, 20.232], [2.523, 8.945, 11.864], [0.461, 2.192, 20.499], [0.506, 5.624, 22.558], [5.262, 6.699, 18.493], [1.756, 5.628, 24.146], [7.012, 5.63, 24.147], [1.805, 7.444, 20.622], [4.411, 0.476, 20.84], [3.409, 0.054, 17.033], [9.593, 0.381, 23.042], [3.228, 9.132, 22.762], [2.904, 0.38, 24.577], [3.229, 5.631, 22.76], [0.503, 2.128, 22.56], [8.159, 0.378, 24.569], [4.344, 0.381, 23.053], [7.387, 8.718, 19.585], [8.553, 7.152, 19.366], [0.595, 9.075, 20.328], [5.751, 9.302, 20.528], [4.345, 3.882, 23.051], [5.678, 1.893, 16.025], [3.616, 2.093, 16.375], [4.685, 7.442, 20.899], [0.505, 9.125, 22.56], [8.476, 2.129, 22.754], [1.757, 2.129, 24.146], [2.902, 7.38, 24.575], [1.223, 5.347, 20.516], [10.418, 8.66, 16.339], [8.21, 5.807, 15.318], [1.624, 2.423, 16.979], [7.745, 0.045, 17.278], [4.471, 9.205, 19.026], [10.024, 4.017, 17.794], [3.436, 9.387, 15.274], [7.58, 4.069, 16.21], [6.815, 0.534, 20.379], [3.651, 4.109, 15.891], [10.441, 5.993, 16.443], [4.932, 6.784, 17.17], [7.627, 2.375, 19.07], [7.159, 0.7, 15.406], [10.427, 5.373, 17.624], [3.68, 7.39, 16.967], [9.973, 3.93, 20.93], [4.2, 5.529, 14.562], [0.839, 3.233, 13.905], [3.207, 0.984, 14.737], [9.087, 10.213, 14.837], [9.529, 5.152, 13.656], [0.123, 1.275, 14.357], [0.955, 10.423, 15.879], [1.887, 9.024, 18.644], [0.997, 0.5, 12.53]]}, "structure_after_r2SCAN": {"cell_angstrom": [10.5, 10.5, 30.0], "elements": "O O Si O O O O O O O Si O O O Si Si O O Si Si O O Si Si O O Si O Si Si O Si Si Si Si Si O Si Si O Si O Si O O O O O Si O O O O O O Si O O O O O O O Si O O Si O O O O O O Hf Hf Hf O O O Hf O O O O O Hf O O O Hf Hf Hf O O O Hf O O O O O Hf O O O O O O O Hf O O O O Hf O Hf O O Hf Hf O O O Hf O O O O O Hf O Hf Hf Hf Hf O Hf O O O Hf O Hf Pa Pa O O O O Pa O O O O B O Pa B O O Pa O O O O Pa O O O", "tags": "10100010110100101111011010000011100011111111101011110000100000100001011122112221211122111112122221211212212122121111121221112222222111121112222111111111111111111111111111", "positions_angstrom": [[8.429, 8.78, 10.257], [10.096, 2.97, 6.347], [1.138, 9.701, 11.543], [10.276, 7.886, 8.47], [8.275, 9.634, 7.827], [0.673, 5.413, 7.588], [8.236, 4.776, 10.685], [6.567, 9.819, 5.682], [1.159, 6.295, 10.031], [8.154, 10.435, 12.139], [7.968, 6.648, 6.696], [6.286, 6.121, 13.43], [10.433, 0.871, 7.891], [6.603, 4.826, 8.688], [6.415, 7.226, 12.246], [10.237, 1.318, 6.337], [4.704, 3.654, 13.36], [8.65, 1.983, 13.522], [7.978, 1.542, 12.121], [2.226, 5.533, 10.981], [8.426, 7.992, 5.84], [3.871, 2.123, 11.388], [5.172, 2.868, 12.039], [3.906, 7.888, 8.246], [3.508, 6.497, 11.241], [9.047, 0.356, 5.712], [1.273, 0.52, 8.722], [5.052, 3.951, 6.866], [8.095, 9.594, 6.214], [8.754, 8.41, 8.778], [5.737, 3.956, 10.984], [3.825, 8.09, 11.244], [3.172, 2.645, 10.015], [2.573, 0.771, 6.182], [4.541, 2.48, 7.317], [5.128, 10.182, 6.347], [8.354, 6.212, 17.419], [0.302, 4.429, 12.866], [8.76, 8.989, 11.804], [7.852, 7.91, 12.591], [6.704, 5.028, 10.28], [5.195, 8.327, 12.109], [0.159, 2.672, 17.096], [2.739, 4.193, 10.24], [1.641, 5.328, 12.49], [2.347, 10.496, 7.618], [9.687, 2.173, 15.894], [4.578, 6.407, 8.097], [9.265, 3.588, 10.341], [10.476, 3.811, 11.376], [6.378, 6.522, 10.787], [8.556, 2.168, 10.742], [7.896, 7.128, 8.265], [5.435, 1.147, 7.029], [3.135, 2.264, 6.521], [9.962, 4.317, 7.309], [6.367, 1.791, 12.319], [4.354, 2.448, 8.924], [2.32, 7.533, 8.007], [6.473, 6.124, 6.339], [8.878, 5.3, 6.586], [1.109, 0.936, 5.502], [4.081, 8.54, 9.713], [0.96, 6.769, 8.482], [9.624, 3.639, 8.756], [4.681, 8.892, 7.232], [5.628, 5.337, 7.489], [1.873, 1.836, 9.489], [3.78, 10.468, 5.423], [10.355, 8.776, 11.987], [3.291, 5.629, 19.43], [1.01, 9.972, 9.933], [5.843, 5.669, 22.355], [7.098, 2.167, 23.936], [7.653, 4.293, 18.059], [5.682, 2.264, 19.776], [8.566, 5.671, 22.542], [5.844, 2.168, 22.354], [5.806, 0.418, 24.311], [3.391, 7.55, 18.913], [5.804, 7.424, 24.311], [1.752, 0.47, 20.112], [8.702, 7.887, 15.318], [3.711, 7.281, 14.018], [0.551, 3.92, 24.303], [9.682, 7.42, 22.829], [5.843, 6.373, 15.954], [4.316, 1.918, 18.308], [7.49, 5.618, 19.775], [3.281, 0.223, 18.816], [8.542, 0.443, 18.973], [7.1, 9.166, 23.936], [0.258, 6.101, 18.695], [3.318, 2.17, 22.55], [5.846, 9.165, 22.353], [9.68, 3.92, 22.828], [0.552, 0.419, 24.304], [9.83, 7.522, 20.748], [8.568, 9.169, 22.542], [4.81, 3.774, 20.798], [9.852, 8.994, 18.518], [4.43, 7.422, 22.841], [10.246, 1.851, 18.461], [8.247, 7.418, 24.359], [2.992, 3.92, 24.363], [1.722, 8.973, 14.926], [5.804, 3.922, 24.311], [2.006, 3.545, 19.995], [8.245, 3.92, 24.355], [1.843, 9.168, 23.936], [5.8, 4.08, 18.558], [0.55, 7.419, 24.304], [5.751, 9.753, 14.862], [9.754, 0.336, 20.627], [5.375, 5.523, 20.035], [2.577, 8.961, 11.839], [0.621, 2.27, 20.301], [0.594, 5.664, 22.347], [5.401, 6.744, 18.296], [1.844, 5.667, 23.935], [7.099, 5.67, 23.936], [1.94, 7.48, 20.458], [4.499, 0.523, 20.595], [3.577, 0.074, 16.773], [9.681, 0.42, 22.83], [3.316, 9.172, 22.55], [2.992, 0.42, 24.366], [3.316, 5.671, 22.549], [0.591, 2.168, 22.348], [8.247, 0.418, 24.358], [4.432, 0.42, 22.842], [7.481, 8.724, 19.399], [8.66, 7.173, 19.199], [0.718, 9.101, 20.142], [5.855, 9.341, 20.314], [4.432, 3.922, 22.839], [5.857, 1.808, 15.738], [3.784, 2.11, 16.205], [4.784, 7.48, 20.683], [0.593, 9.165, 22.348], [8.564, 2.169, 22.542], [1.845, 2.169, 23.935], [2.99, 7.42, 24.364], [1.323, 5.408, 20.339], [10.405, 8.873, 16.292], [8.213, 5.957, 15.172], [1.71, 2.52, 16.654], [8.086, 0.007, 17.021], [4.596, 9.231, 18.799], [10.202, 4.235, 17.387], [3.745, 9.329, 15.009], [7.615, 4.205, 16.004], [6.908, 0.575, 20.105], [3.906, 4.141, 15.934], [10.706, 6.392, 16.318], [5.093, 6.861, 16.982], [7.694, 2.407, 18.792], [7.5, 0.763, 15.195], [10.585, 5.603, 17.404], [3.863, 7.474, 16.724], [10.086, 3.987, 20.704], [4.311, 5.458, 14.474], [0.875, 3.239, 13.797], [2.94, 1.107, 14.607], [9.499, 10.261, 14.691], [9.618, 5.232, 13.607], [0.669, 1.262, 14.448], [0.68, 10.615, 16.549], [2.008, 9.015, 18.462], [1.015, 0.519, 12.452]]}, "run_times": ["melt and quench of 2 cells with the learned potential PET-MAD, 64 runs (170 atoms): 2,174 to 5,826 s each on 4 vCPUs (AMD EPYC, Intel Xeon).", "r²SCAN relaxation, 128 runs (170 atoms): 224 to 2,794 s each on 16 vCPUs (AMD EPYC, Intel Xeon).", "HSE06 single point, 4 runs (170 atoms): 547 to 1,471 s each on 16 vCPUs (AMD EPYC, Intel Xeon)."]}